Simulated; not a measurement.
{"formula": "BaGeSe2", "space_group": "Pmc2_1", "property": "lattice thermal conductivity", "of": {"temperature_K": 300}, "method": {"name": "the phonons' Boltzmann equation with three-phonon, four-phonon and isotope scattering, and wave-like tunnelling between branches, on forces from r²SCAN+rVV10", "program": "The DFT code, phono3py 4.13 and FourPhonon 1.3, with our own scripts for the force constants", "known_error": "In our test of r²SCAN near 300 K on 44 crystals that are bonded in three dimensions, it lay typically 13% above single crystals' measured values and 50% above polycrystals', and one in ten was off by a factor of 2."}, "notes": ["The crystal is taken as perfectly ordered, and any mixing of its elements on one kind of site, as in a solid solution, would usually lower the conductivity, and greatly if their masses differ widely.", "The conductivity is a mean over directions, for the perfect lattice as it is at 0 K, whether or not that survives to this temperature.", "The force constants were fitted to the forces in 178 randomly displaced supercells, with Born charges found by perturbation theory with r²SCAN.", "The strongest bonds set the cubic forces' share, which says little of a loosely held atom.", "The carriers' medians are weighted by the heat that each mode carries, and that of the free path needn't be the product of the other two. These medians follow whichever modes still carry the heat, so more scattering can raise them.", "Branches are counted from the lowest at each wavevector.", "The phonons' mesh has 1,275 wavevectors, and a listed mode's share of the heat is that of all its equivalent wavevectors together. The modes nearest Γ also stand for the longer waves that the mesh misses, so their shares, and those of the lowest frequencies, depend on the mesh.", "Tunnelling between branches is in the conductivity, and is left out of the shares of the heat and of the medians.", "An element's sites are numbered in the order in which the structure lists them.", "Wavevectors q are in the reciprocal axes of the conventional cell."], "caution": "The crystal's structure or ground state is in some doubt; see the notes after the results.", "values": {"conductivity_W_per_m_K": 1.9, "conductivity_by_axis_W_per_m_K": {"a": 2.4, "b": 1.7, "c": 1.6}, "isotopically_pure_conductivity_W_per_m_K": 1.9, "conductivity_in_100_nm_grains_W_per_m_K": 1.5, "conductivity_by_axis_within_one_100_nm_grain_W_per_m_K": {"a": 2.0, "b": 1.3, "c": 1.2}, "frequency_below_which_heat_is_carried_in_100_nm_grains_cm-1": {"50%": 48, "90%": 107}, "percent_of_heat_by_the_lowest_three_branches_in_100_nm_grains": 54, "lattice_thermal_diffusivity_mm2_per_s": 1.4, "isochoric_heat_capacity_MJ_per_m3_K": 1.39, "heat_carriers": {"median_free_path_nm": 18, "median_speed_km_per_s": 1.8, "median_lifetime_ps": 9.5, "percent_of_heat_capacity_that_carries_half_the_heat": 1.8}, "frequency_below_which_heat_is_carried_cm-1": {"50%": 42, "90%": 97}, "percent_of_heat_by_frequency_cm-1": {"0 to 20": 19, "20 to 40": 30, "40 to 60": 24, "60 to 80": 13, "80 to 100": 6, "100 to 120": 4, "120 to 140": 2, "over 140": 3}, "percent_of_heat_by_branch": {"1": 23, "2": 20, "3": 20, "4": 6, "5": 8, "6": 3, "7 to 24": 20}, "modes_that_carry_the_most_heat": [{"branch": 3, "at": "q = (0, 1/15, 0)", "equivalent_wavevectors": 2, "frequency_cm-1": 16, "speed_km_per_s": 3.3, "lifetime_ps": 71, "percent_of_heat": 2.1}, {"branch": 3, "at": "q = (1/17, 1/15, 1/5)", "equivalent_wavevectors": 8, "frequency_cm-1": 32, "speed_km_per_s": 3.4, "lifetime_ps": 16, "percent_of_heat": 1.6}, {"branch": 3, "at": "q = (0, 0, 1/5)", "equivalent_wavevectors": 2, "frequency_cm-1": 21, "speed_km_per_s": 3.7, "lifetime_ps": 34, "percent_of_heat": 1.6}, {"branch": 1, "at": "q = (1/17, 0, 0)", "equivalent_wavevectors": 2, "frequency_cm-1": 9, "speed_km_per_s": 2.3, "lifetime_ps": 120, "percent_of_heat": 1.6}, {"branch": 3, "at": "q = (1/17, 0, 1/5)", "equivalent_wavevectors": 4, "frequency_cm-1": 26, "speed_km_per_s": 3.4, "lifetime_ps": 24, "percent_of_heat": 1.5}, {"branch": 2, "at": "q = (0, 0, 1/5)", "equivalent_wavevectors": 2, "frequency_cm-1": 12, "speed_km_per_s": 2.1, "lifetime_ps": 87, "percent_of_heat": 1.4}, {"branch": 1, "at": "q = (0, 1/15, 1/5)", "equivalent_wavevectors": 4, "frequency_cm-1": 15, "speed_km_per_s": 1.9, "lifetime_ps": 69, "percent_of_heat": 1.4}, {"branch": 2, "at": "q = (1/17, 1/15, 0)", "equivalent_wavevectors": 4, "frequency_cm-1": 14, "speed_km_per_s": 2.0, "lifetime_ps": 68, "percent_of_heat": 1.3}], "heat_capacity_weighted_anharmonic_linewidth_percent_of_frequency": 2.4, "cubic_forces_at_classical_thermal_displacements_percent_of_harmonic": 21, "four_phonon_percent_of_heat_carrying_phonons_scattering": 5, "tunnelling_percent_of_conductivity": 5}, "structure": {"cell": {"a": 4.284, "b": 4.554, "c": 11.793}, "sites": [["Ba", "2a", 0, 0.2101, 0], ["Ge", "2b", 0.5, 0.3822, 0.2296], ["Se", "2a", 0, 0.277, 0.716], ["Se", "2b", 0.5, 0.2936, 0.43]], "relaxed_in": "r²SCAN+rVV10", "starting_structure": "a calculated one from the Open Quantum Materials Database"}, "ground_state": {"method": "r²SCAN+rVV10", "program": "dft", "energy_above_hull_meV_per_atom": 82, "magnetic_order": "none"}, "notes_on_the_results": {"notes": ["The conductivity would be 6% higher without four-phonon scattering, and 1% lower in the relaxation-time approximation.", "Our own correction for the longest sound waves, which phono3py's mesh samples poorly, gives 9% of the conductivity.", "The grains' walls are taken to scatter every phonon. The conductivity in grains includes 0.10 W/(m K) of tunnelling, which was calculated again with the walls' scattering added to the modes' widths. The values by axis within one grain include tunnelling.", "Tunnelling isn't calculated again for the mean values without four-phonon scattering and with one isotope of each element, but is held at 0.10 W/(m K).", "By the fitted force constants, the lowest optical mode at Γ is 46 cm⁻¹, moving the atoms mostly along a, with 51% of its kinetic energy on Ba and 45% on Se (30% on Se2 and 15% on Se1); and the lowest mode of the waves that double the cell, at q = (0, 0, 1/2), is 27 cm⁻¹, moving the atoms mostly along b, with 42% of its kinetic energy on Se (22% on Se2 and 20% on Se1), 39% on Ba and 19% on Ge. Under 40 cm⁻¹ the fit can be off by tens of cm⁻¹, and can hide a weak instability. A mode can be low because its atoms are heavy, so these shares needn't show which atom is held most loosely.", "A separate calculation of its harmonic spectrum, by frozen waves, found no imaginary mode at its own wavevectors.", "The remaining notes are on the crystal's structure and ground state.", "At its size, the gap in r²SCAN+rVV10 is typically 20 to 40% too narrow, by our tests, and can be under half the real one."]}, "run_times": {"this_property": ["Drawing of randomly displaced supercells: 1 s on 4 vCPUs (AMD EPYC).", "r²SCAN+rVV10 single point, 182 runs: from 5 s (24 atoms, 12 k-points) to 25 s (40 atoms, 18 k-points) on 16 vCPUs, summing to 34 min.", "r²SCAN DFPT permittivity and Born charges with their ground state (8 atoms, 100 k-points, 400-point k-mesh for the density and further k-points of its own for the field's response): 80 s on 16 vCPUs (AMD EPYC).", "phono3py and FourPhonon, phonon Boltzmann transport with three-phonon scattering and randomly sampled four-phonon processes, after a fit of force constants to given forces (8 atoms, 1,275 three-phonon q-points): 3.6 min on 16 vCPUs (AMD EPYC).", "Together these used 10 vCPU-hours."]}}